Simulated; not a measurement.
{"formula": "Ba3ZnSb2O9", "space_group": "P6_3/mmc", "property": "relaxed structure and ground state", "method": {"name": "RPBE", "program": "dft", "in_general": "The crystal is relaxed with density functional theory in a plane-wave PAW code, using RPBE, a GGA functional, with spin. DFT starts from a learned potential's guess (PET-MAD or PET-OMat) where that lies near the starting structure, and from the starting structure too where the guess goes far. A few collinear magnetic orders are tried wherever a moment survives, and the relaxation keeps the starting symmetry unless such an order lowers it. All this is at 0 K, for perfectly ordered crystals, without zero-point energy, spin–orbit coupling, a Hubbard U or long-range dispersion forces."}, "structure": {"cell": {"a": 5.996, "c": 14.866}, "sites": [["Ba", "2b", 0, 0, 0.25], ["Ba", "4f", "1/3", "2/3", 0.0854], ["Zn", "2a", 0, 0, 0], ["Sb", "4f", "1/3", "2/3", 0.6525], ["O", "6h", 0.5188, 0.0376, 0.25], ["O", "12k", 0.1702, 0.3404, 0.5846]], "relaxed_in": "RPBE", "starting_structure": "a measured one from the Crystallography Open Database", "before_relaxation": {"space_group": "P6_3/mmc", "cell": {"a": 5.854, "c": 14.45}, "sites": [["Ba", "2b", 0, 0, 0.25], ["Ba", "4f", "1/3", "2/3", 0.0898], ["Zn", "2a", 0, 0, 0], ["Sb", "4f", "1/3", "2/3", 0.6518], ["O", "6h", 0.5191, 0.0382, 0.25], ["O", "12k", 0.1693, 0.3386, 0.5843]]}}, "values": {"volume_Å3_per_atom": 15.43, "density_g_per_cm3": 6.21, "formation_energy_eV_per_atom": -1.88, "band_gap_eV": 1.87, "least_direct_gap_eV": 1.87, "magnetic_order": "none"}, "measured": ["Measured at an unlisted temperature: a = 5.854 Å and c = 14.450 Å (Lufaso et al., Chemistry of Materials, 2005; COD 4000605). The relaxed volume is 7.9% larger. In the measured cell, the relaxed fractional coordinates put every atom within 0.07 Å of its measured place."], "notes_on_the_results": {"notes": ["Relaxed Ba₃ZnSb₂O₉: space group P6_3/mmc, 30 atoms in the primitive cell, 15.43 Å³ per atom, 6.21 g/cm³", "Neighbours: Ba1 has 12 O (6 at 3.00 and 6 at 3.03 Å) [BaO₁₂ anticuboctahedron]. Ba2 has 12 O (6 at 3.00, 3 at 3.04 and 3 at 3.11 Å) [BaO₁₂ cuboctahedron]. Zn has 6 O at 2.17 Å [ZnO₆ octahedron]. Sb has 6 O (3 at 1.97 and 3 at 2.11 Å) [SbO₆ octahedron, angles 78 to 96°]. O1 has 2 Sb at 2.11 Å (87° apart) and 4 Ba (2 at 3.00 and 2 at 3.11 Å). O2 has 1 Sb at 1.97 Å, 1 Zn at 2.17 Å (Sb–O–Zn 175°) and 4 Ba (2 at 3.00, 1 at 3.03 and 1 at 3.04 Å). The shortest Sb–Sb distance is 2.90 Å, Ba–Sb 3.54 Å and Ba–Zn 3.69 Å.", "Formation energy: −1.880 eV per atom, from bcc Ba (space group Im-3m), hcp Zn (space group P6_3/mmc), rhombohedral Sb (space group R-3m) and O₂ molecules.", "Magnetism: no moments survive from a start with parallel spins.", "Band gap (RPBE): 1.87 eV, direct, at Γ."]}, "run_times": {"this_calculation": ["RPBE single point, 2 runs (30 atoms): 16 s (32 k-points, spin-polarised) and 72 s (147 k-points) on 4 vCPUs.", "RPBE relaxation (30 atoms, 32 k-points, 8 steps): 26 s on 4 vCPUs (Intel Xeon).", "RPBE single point with band energies (30 atoms, 32 k-points, bands at 40 k-points): 12 s on 16 vCPUs (AMD EPYC).", "RPBE single point with band energies (30 atoms, 32 k-points, bands at 3 k-points): 16 s on 4 vCPUs (Intel Xeon).", "Together these used 12 vCPU-minutes."]}}